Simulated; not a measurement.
{"formula": "MgCd3Se4", "space_group": "P-43m", "property": "point defect", "of": {"defect": "interstitial H"}, "method": {"name": "DD-RSH-CAM supercell at one k-point, with the atoms held where r²SCAN+rVV10 left them after a search in PBEsol, and corrected for its size", "program": "VASP 6.6.1, with our DFT code for the band gap and the permittivities, and pydefect 0.10.1 for the correction", "known_error": "Hydrogen's levels were 0.13 eV from measured ones on average in eight semiconductors."}, "notes": ["Charges from +1 to −1 were calculated, in a supercell of 48 atoms whose images lie 10.5 Å apart. There, at one mean-value k-point, away from Γ, VASP relaxed ten defect structures with PBEsol, and then, with r²SCAN+rVV10, the best at each charge that the defect held. A relaxation stops, often at its first step in the second functional, once it is predicted to gain under 4 meV more in the first or 8 meV in the second, and that gain is counted. One that runs out of steps may have up to 50 meV left. The size correction (after Kumagai and Oba) uses a static permittivity of 8.8.", "Only its likeliest places were calculated, so a lower one may have been missed. Only the nearest neighbours are listed, so longer bonds may be left out.", "The remaining notes are on the crystal's structure and ground state.", "The gap in r²SCAN+rVV10 is typically 20 to 30% too narrow, by our tests."], "values": {"host_band_gap_eV": 2.64, "stable_charges": [1, -1], "transition_levels": [{"charges": "+1/-1", "above_valence_band_eV": 2.2, "below_conduction_band_eV": 0.43}]}, "structure": {"cell": {"a": 6.057}, "sites": [["Mg", "1a", 0, 0, 0], ["Cd", "3c", 0, 0.5, 0.5], ["Se", "4e", 0.2446, 0.2446, 0.2446]], "relaxed_in": "r²SCAN+rVV10", "starting_structure": "a calculated one from the Open Quantum Materials Database"}, "ground_state": {"method": "r²SCAN+rVV10", "program": "our DFT code", "energy_above_hull_meV_per_atom": 8, "magnetic_order": "none"}, "notes_on_the_results": {"notes": ["VASP then ran DD-RSH-CAM on three of the defect's structures and on the perfect cell, with the atoms held. Those are the states that were stable in r²SCAN or might become so, and the hybrid hasn't tested any other charge. The valence-band top is the perfect cell's highest level, moved by r²SCAN's step from its k-point to the true top, and the gap of 2.6 eV is DD-RSH-CAM's by our DFT code. DD-RSH-CAM's share of exact exchange falls from 100% at short range to 17% at long range, which is the inverse of the crystal's electronic permittivity, and is half way between at 0.4 Å.", "As the Fermi level rises through the gap, the defect's charge goes from +1 to −1. (+1/−1) lies 2.20 eV above the valence-band top and 0.43 eV below the conduction-band bottom. It takes more than one electron at once (negative U), and there the charge 0 lies 0.41 eV higher by a hydrogen-like estimate.", "Counting from the valence-band top, the study from r²SCAN+rVV10's energies, in HSE06's gap of 2.0 eV, has (+1/−1) at 1.64 eV. That puts (+1/−1) 0.40 eV below HSE06's conduction-band bottom.", "At a charge of +1, it has 1 Se at 1.49 Å. At a charge of −1, it has 1 Mg at 2.01 Å and 2 Cd at 2.12 to 2.19 Å."]}, "run_times": {"this_property": ["Our DFT code, r²SCAN DFPT permittivity and Born charges with their ground state (8 atoms, 5×5×5 k-mesh, further k-points of its own for the field's response): 21 s on 16 vCPUs (AMD EPYC).", "Our DFT code, RPA@r²SCAN dielectric matrix at one q-point with its ground state (8 atoms, 4 k-points, 927 empty bands, 150 eV screening cutoff): 15 s on 16 vCPUs (AMD EPYC).", "Our DFT code, DD-RSH-CAM single point (8 atoms, 54 k-points): 28 s on 16 vCPUs (AMD EPYC).", "Our DFT code, r²SCAN single point, 2 runs (8 atoms): 5 s (54 k-points) and 8 s (256 k-points) on 4 vCPUs.", "Our DFT code, r²SCAN single point with band energies, 3 runs (8 atoms): from 3 s (54 k-points, bands at 2 k-points) to 10 s (5×5×5 k-mesh, bands at 4 k-points) on 4 vCPUs, summing to 23 s.", "Our DFT code, HSE06 single point (8 atoms, 54 k-points): 14 s on 16 vCPUs (AMD EPYC).", "Our DFT code, r²SCAN DFPT Γ-point phonons, permittivity and Born charges with their ground state (8 atoms, 5×5×5 k-mesh, further k-points of its own for the field's response): 40 s on 16 vCPUs (AMD EPYC).", "pydefect, finite-size charge corrections, 18 runs: 1 to 4 s each on 4 vCPUs (AMD EPYC), summing to 47 s.", "Its runs, timed or not, include those on the perfect crystal, and the semilocal search for the defect's structures."]}}